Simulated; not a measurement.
{"formula": "Pb2O3", "space_group": "R-3c", "property": "effective masses", "method": {"name": "r²SCAN without spin–orbit coupling or phonons, as the bare bands' conductivity masses, averaged over each edge's carriers at 300 K", "program": "The DFT code and BoltzTraP2 26.3.1", "known_error": "In our tests against HSE06 with spin–orbit coupling, r²SCAN's mean masses were 8% off for the electrons of 12 semiconductors and 13% off for the holes of nine, which were mostly too light."}, "notes": ["A carrier's mass is the harmonic mean over directions.", "The distance to the next band is the least at one k-point, among the states within 0.1 eV of the edge.", "Coordinates of k are in the reciprocal axes of the conventional cell."], "caution": "Some of these results are doubtful; see the notes after them.", "structure": {"cell": {"a": 6.012, "c": 14.412}, "sites": [["Pb", "6a", 0, 0, 0.25], ["Pb", "6b", 0, 0, 0], ["O", "18e", 0.4133, 0, 0.25]], "relaxed_in": "r²SCAN", "starting_structure": "a calculated one from the Open Quantum Materials Database"}, "values": {"electron_mass_mₑ": 1.2, "electron_masses_by_direction_mₑ": {"in the ab plane": 1.9, "along c": 0.72}, "electron_density_of_states_mass_mₑ": 4.0, "effective_density_of_conduction_states_at_300_K_per_cm3": 2e+20, "conduction_bottom_at": "near k = (0.11, 0.11, 0)", "distance_to_the_next_conduction_band_eV": 3.29, "hole_mass_mₑ": 1.6, "hole_masses_by_direction_mₑ": {"in the ab plane": 2.1, "along c": 1.1}, "hole_density_of_states_mass_mₑ": 5.9, "effective_density_of_valence_states_at_300_K_per_cm3": 3.6e+20, "valence_top_at": "near k = (0, 0.26, 1.41)", "distance_to_the_next_valence_band_eV": 0.0}, "ground_state": {"method": "r²SCAN", "program": "dft", "energy_above_hull_meV_per_atom": 77, "magnetic_order": "none"}, "notes_on_the_results": {"notes": ["HSE06 puts the conduction bottom at Γ, so the electrons' masses may differ from these.", "The remaining notes are on the crystal's structure and ground state.", "Another structure of this formula, one from the Materials Project in space group P2_1/c, lies 69 meV per atom below the crystal.", "At its size, the gap in r²SCAN is typically 20 to 40% too narrow, by our tests, and can be under half the real one."]}, "run_times": {"this_property": ["r²SCAN single point with band energies, 3 runs (10 atoms, 175 k-points): from 6 s (bands at 2 k-points) to 15 s (bands at 94 k-points) on 4 vCPUs (Intel Xeon), summing to 33 s.", "r²SCAN single point with band energies, 4 runs (10 atoms, 175 k-points): from 8 s (bands at 271 k-points) to 13 s (bands at 246 k-points) on 16 vCPUs (AMD EPYC), summing to 39 s.", "BoltzTraP2, band interpolation and Boltzmann transport (10 atoms, 3 bands, 615 irreducible k-points): 28 s on 4 vCPUs (AMD EPYC).", "Together these used 14 vCPU-minutes."]}}